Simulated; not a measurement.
{"formula": "GaAs", "space_group": "F-43m", "property": "point defect", "of": {"defect": "interstitial Fe"}, "method": {"name": "HSE06 supercell at one k-point, with the atoms relaxed from where r²SCAN left them after a search in PBEsol, and corrected for its size, with r²SCAN's changes of energy in a larger supercell of 128 atoms", "program": "VASP 6.6.1, with our DFT code for the band gap and the permittivities, and pydefect 0.10.1 for the correction", "known_error": "Twelve levels of V to Ni in five semiconductors, none an oxide or halide, lay 0.2 eV too near the valence band on average and up to 0.75; those tests had no larger supercell and no relaxation in the hybrid. This method failed a later check on impurities of many sorts, though it would have passed without the cases in Ge. It missed 11 of 52 measured levels, and we allowed at most a fifth. With each missed one put at a band edge, it was off by 17% of the gap on average, and a guess of mid-gap by 24%. That leaves out 54 more, which it hadn't settled or hadn't been run for. Of the 33 in hosts other than Ge it missed 2, and was off by 9%, against that guess's 24%."}, "notes": ["Only its likeliest places were calculated, so a lower one may have been missed. Only the nearest neighbours are listed, so longer bonds may be left out."], "caution": "Some of these results are doubtful; see the notes after them.", "values": {"host_band_gap_eV": 1.35, "further_charges_may_be_stable": true}, "structure": {"cell": {"a": 5.666}, "sites": [["Ga", "4a", 0, 0, 0], ["As", "4c", 0.25, 0.25, 0.25]], "relaxed_in": "r²SCAN", "starting_structure": "a measured one from the Crystallography Open Database"}, "ground_state": {"method": "r²SCAN", "program": "our DFT code", "energy_above_hull_meV_per_atom": 0, "magnetic_order": "none"}, "notes_on_the_results": {"notes": ["Charges from +4 to −4 were calculated, in a supercell of 54 atoms whose images lie 12.0 Å apart. There, at one mean-value k-point, away from Γ, VASP relaxed 47 defect structures with PBEsol, and then, with r²SCAN, the best at each charge that the defect held. A relaxation stops, often at its first step in the second functional, once it is predicted to gain under 4 meV more in the first or 8 meV in the second, and that gain is counted. One that runs out of steps may have up to 50 meV left. The size correction (after Kumagai and Oba) uses a static permittivity of 13.6.", "VASP then relaxed the perfect cell and seven of the defect's structures in HSE06, on the same lattice. The perfect cell's atoms hardly moved. The valence-band top is the perfect cell's highest level, moved by r²SCAN's step from its k-point to the true top, and the gap of 1.4 eV is HSE06's by our DFT code.", "With r²SCAN, VASP also relaxed the states that are stable or nearly so in a larger supercell, of 128 atoms whose images lie 16.0 Å apart, and corrected them likewise. That changed their energies by −0.04 eV at +2, 0.00 eV at +1 and −0.02 eV at 0. HSE06 wasn't run in that cell, and its energies at those charges are given the same changes.", "As the Fermi level rises through the gap, the defect's charge goes from +2 to +1, then 0. (+2/+1) lies 0.13 eV above the valence-band top and 1.22 eV below the conduction-band bottom. (+1/0) isn't settled: at a charge of 0, a further electron may well be held like the one before it, but this method can't show by how much. It isn't known whether the defect can turn negative.", "Counting from the valence-band top, the study from r²SCAN's energies, in the same gap, has (+1/0) at 1.01 eV.", "At a charge of +2, with four unpaired electrons and 92% of the atoms' spin on one Fe, it has 4 Ga at 2.61 to 2.64 Å and 6 As at 2.74 to 2.94 Å. At a charge of +1, with three unpaired electrons and 96% of the atoms' spin on one Fe, it has 4 Ga at 2.56 to 2.59 Å and 6 As at 2.71 to 2.92 Å.", "At a charge of −1 the run of a structure that isn't among the stable ones in r²SCAN didn't finish soundly, and is left out.", "The defect's own relaxation in HSE06 gained 0.03 eV at +2, 0.01 eV at +1, 0.01 eV at 0, 0.05 eV at −2, 0.01 eV at −3 and 0.01 eV at −4.", "Where Fe has a partly filled d or f shell, its levels are less sure, since its starting structures and spins come from semilocal functionals, and a hybrid too can misplace such a shell. That near the valence-band top, and at so high a charge, (+2/+1) may not lie in the gap at all, given the error of the correction for the cell's size.", "These further numbers aren't settled. By HSE06's own states, at +2, +1, 0, −2, −3 and −4, (+1/0) lies 0.26 eV inside the conduction band.", "The functionals r²SCAN, HSE06 and DD-RSH-CAM agree that this defect can turn positive (a donor level), but not on its charges: in r²SCAN it is stable at a charge of +1 and 0; in HSE06 and DD-RSH-CAM at +2, +1 and 0. A level counts here however deep it is, and needn't dope the crystal. Further charges may be stable in HSE06 and DD-RSH-CAM. The one level that can be compared is (+2/+1): HSE06 and DD-RSH-CAM put it 10% and 71% of the way up their gaps, and differ by 61% of the gap. Levels that aren't settled in HSE06 or DD-RSH-CAM are left out of this comparison, and the functionals may differ more on those. These results aren't independent: each hybrid starts from r²SCAN's structures and spins and tries no other charge, and r²SCAN takes HSE06's band edges.", "Across a series of dopants between the atoms in this crystal, r²SCAN, HSE06 and DD-RSH-CAM mostly agree on the trend of the levels that all three give as values. Among 16 dopants, 66 pairs of those levels have the same charges and lie at least 5% of the gap apart in some functional, and all three put 65 of these pairs in the same order. That leaves out any level that one of them doesn't settle, on which they may agree less. On whether a dopant can turn positive, negative, both or neither anywhere in the gap, they agree for 18 of the 18 whose stable charges all three give.", "The remaining notes are on the crystal's structure and ground state.", "At its size, the gap in r²SCAN is typically 20 to 40% too narrow, by our tests, and can be under half the real one."]}, "run_times": {"this_property": ["Our DFT code, r²SCAN single point (2 atoms, 6×6×6 k-mesh): 3 s on 4 vCPUs (AMD EPYC).", "Our DFT code, HSE06 single point with band energies (2 atoms, 7×7×7 k-mesh, bands at 1 k-point): 8 s on 16 vCPUs (AMD EPYC).", "Our DFT code, r²SCAN single point with band energies (2 atoms, 7×7×7 k-mesh, bands at 4 k-points): 4 s on 4 vCPUs (AMD EPYC).", "Our DFT code, r²SCAN DFPT Γ-point phonons, permittivity and Born charges with their ground state (2 atoms, 8×8×8 k-mesh, further k-points of its own for the field's response): 16 s on 4 vCPUs (Intel Xeon).", "pydefect, finite-size charge corrections, 60 runs: 1 to 3 s each on 4 vCPUs (AMD EPYC), summing to 2.1 min.", "Its runs, timed or not, include those on the perfect crystal, and the semilocal search for the defect's structures."]}}